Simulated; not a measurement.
{"formula": "FrSbCl6", "space_group": "C2/c", "property": "spin–orbit splittings at the band edges", "method": {"name": "r²SCAN with spin–orbit coupling", "program": "dft", "known_error": "In our tests on 11 semiconductors with no atom heavier than tellurium, r²SCAN's split-off energies were typically 5% under the measured ones (in Carrier and Wei, arXiv:cond-mat/0403409), while its gaps are usually too narrow, and its spin splittings have had only one test against measurement (Sakano et al., arXiv:1205.3005)."}, "notes": ["The bands, and so the gap, were made self-consistent with spin–orbit coupling, with no atom moved.", "The crystal has an inversion, which with time reversal keeps every level twofold, so no band's spins are split.", "The remaining notes are on the crystal's structure and ground state.", "Rough estimates, from structures that learned potentials relaxed, put some other structures of this formula higher, and DFT didn't calculate them.", "Nearly all the compounds of Fr from which the hull is built are copies of like elements' compounds, so a missing competing phase is likelier than usual.", "The gap of a halide in r²SCAN+rVV10 is typically 25 to 35% too narrow, by our tests."], "structure": {"cell": {"a": 12.283, "b": 6.411, "c": 12.39, "beta": 102.4}, "sites": [["Fr", "4e", 0, 0.1216, 0.25], ["Sb", "4c", 0.25, 0.25, 0], ["Cl", "8f", 0.0761, 0.3785, 0.8944], ["Cl", "8f", 0.1566, 0.0554, 0.543], ["Cl", "8f", 0.215, 0.4207, 0.1611]], "relaxed_in": "r²SCAN+rVV10", "starting_structure": "a guess, made by putting other elements into another crystal's structure, with its cell estimated from like compounds, by learned potentials and a fit to DFT's volumes"}, "values": {"r²SCAN_gap_without_the_coupling_eV": 2.5, "r²SCAN_gap_with_the_coupling_eV": 2.49, "valence_top_at": "Γ", "conduction_bottom_at": "Γ", "valence_spin_splitting_meV": 0, "valence_spin_splitting_coefficient_α_eV_Å": 0, "conduction_spin_splitting_meV": 0, "conduction_spin_splitting_coefficient_α_eV_Å": 0}, "ground_state": {"method": "r²SCAN+rVV10", "program": "dft", "energy_above_hull_meV_per_atom": 0, "magnetic_order": "none"}, "notes_on_the_results": {"notes": ["Without the coupling, neither edge is a threefold level that lies clear of the other bands, so no split-off energy is given."]}, "run_times": {"this_property": ["r²SCAN single point (16 atoms, 24 k-points): 28 s on 4 vCPUs (Intel Xeon).", "r²SCAN single point (16 atoms, 80 k-points): 14 s on 16 vCPUs (Intel Xeon).", "r²SCAN single point with band energies (16 atoms, 24 k-points, bands at 64 k-points): 22 s on 16 vCPUs (Intel Xeon).", "r²SCAN single point with band energies (16 atoms, 24 k-points, bands at 5 k-points): 23 s on 4 vCPUs (Intel Xeon).", "r²SCAN+SOC single point with band energies (16 atoms, 24 k-points, with a search for the band edges over many further k-points): 7.2 min on 16 vCPUs (Intel Xeon).", "Together these used 2.1 vCPU-hours."]}}